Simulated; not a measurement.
{"material": "amorphous Al₄₁La₃₀Y₂₁Hf₈ oxide", "nominal_atomic_percent": {"Al": 16.14, "Hf": 3.15, "La": 11.81, "O": 60.63, "Y": 8.27}, "how_its_cells_were_made": "The learned potential PET-MAD-S 1.6 cooled 6 melts of about 100 atoms (starting temperature 3600 to 4300 K) at 80 to 95 K/ps, with its pressure corrected to DFT's, to 45% of their starting temperature, and then to 300 K in a few ps. VASP, in r²SCAN+rVV10 without spin, then relaxed each glass's atoms and volume at 0 K. Springs kept the hot anions from pairing. So fast a quench leaves more disorder than a real glass has, and the composition may really crystallise or unmix.", "cell": "Number 1 of 6. One cell's values scatter about the glass's.", "atoms_in_the_cell": {"Al": 16, "Hf": 3, "La": 12, "O": 60, "Y": 8}, "structure": {"method": "A learned potential's quench, last relaxed in r²SCAN+rVV10 by our DFT code.", "cubic_cell_side_angstrom": 11.064, "positions_angstrom": {"Al": [[7.68, 6.44, 5.37], [9.41, 10.08, 1.03], [1.68, 9.16, 3.64], [7.29, 7.09, 8.4], [1.15, 4.21, 7.06], [2.78, 6.93, 5.47], [9.29, 1.71, 2.85], [9.83, 10.3, 7.42], [10.04, 6.01, 9.67], [7.75, 4.03, 9.93], [7.28, 10.1, 9.44], [0.58, 6.39, 3.11], [6.66, 8.98, 1.85], [2.45, 6.54, 0.57], [10.34, 6.98, 7.22], [5.44, 1.93, 8.94]], "Hf": [[10.05, 2.27, 8.81], [4.12, 1.52, 5.87], [2.62, 6.37, 8.72]], "La": [[3.98, 9.57, 10.59], [5.28, 4.86, 6.94], [4.89, 6.72, 3.06], [9.44, 9.11, 4.35], [7.56, 0.92, 6.11], [9.7, 4.14, 5.1], [0.51, 1.23, 5.43], [5.51, 5.93, 10.78], [4.41, 0.03, 2.83], [2.49, 3.75, 3.66], [10.76, 3.83, 0.98], [3.78, 2.95, 0.39]], "O": [[7.64, 4.95, 0.43], [1.83, 2.78, 1.58], [0.98, 10.04, 4.98], [6.68, 8.43, 9.41], [10.84, 0.33, 8.35], [4.48, 10.48, 6.21], [3.05, 8.45, 4.54], [0.43, 6.64, 8.85], [6.97, 5.35, 8.87], [9.33, 7.0, 5.68], [8.16, 2.29, 9.53], [0.14, 1.88, 10.61], [1.07, 3.47, 5.49], [3.75, 2.24, 9.19], [1.74, 6.0, 4.42], [5.84, 10.26, 0.96], [5.97, 0.31, 9.49], [9.69, 10.93, 5.8], [0.36, 8.1, 3.16], [4.66, 4.52, 2.32], [5.64, 1.19, 4.54], [5.66, 2.22, 7.22], [2.87, 1.43, 4.23], [2.3, 9.99, 8.88], [6.49, 7.35, 1.22], [2.35, 7.58, 7.04], [9.64, 4.29, 9.68], [2.26, 10.18, 2.37], [7.42, 9.82, 5.19], [3.0, 5.24, 10.52], [9.51, 2.43, 6.84], [7.28, 4.72, 5.35], [10.14, 5.45, 3.02], [9.05, 6.96, 8.52], [7.3, 6.99, 3.78], [4.48, 6.47, 5.41], [4.55, 6.65, 8.71], [10.12, 6.5, 0.25], [9.8, 0.06, 2.45], [10.88, 5.33, 6.8], [5.5, 1.91, 1.81], [1.49, 5.72, 1.76], [2.74, 4.89, 7.39], [5.98, 3.17, 10.18], [2.39, 0.96, 6.88], [10.98, 9.93, 0.3], [6.76, 7.15, 6.72], [10.72, 8.77, 7.41], [3.87, 7.4, 1.1], [2.9, 0.52, 0.12], [5.58, 9.07, 3.27], [8.46, 8.89, 1.97], [4.42, 3.48, 5.12], [8.28, 10.57, 10.85], [8.73, 2.41, 1.37], [8.21, 10.39, 8.0], [2.17, 7.77, 10.37], [10.81, 2.47, 3.3], [0.81, 3.03, 8.28], [8.18, 2.23, 4.11]], "Y": [[6.11, 3.14, 3.6], [1.02, 0.62, 1.32], [5.66, 8.8, 5.5], [8.5, 6.51, 1.72], [7.1, 1.36, 0.33], [1.9, 1.17, 9.08], [2.43, 9.76, 6.65], [0.5, 8.88, 9.59]]}}, "density": {"method": "The volume that VASP's r²SCAN+rVV10 gave after the learned potential's quench.", "known_error": "It was 4% from the measured density (root mean square) in 45 oxide glasses and dense films.", "g_per_cm3": 5.28}, "thermal_conductivity": {"method": "Calculated by the harmonic theory of Allen and Feldman, in r²SCAN+rVV10 without spin, by our plane-wave PAW DFT code. That relaxed the cell's atoms again at its volume, to 0.003 eV/Å, and found its force constants by perturbation theory, at 500 eV and Γ. They were interpolated to 4×4×4 wavevectors, with the long-ranged forces of the Born charges. A mode's diffusivity sums its couplings to the others by the heat flux, and we gave that sum's delta function a Gaussian's standard deviation of 1.1 meV, which is four spacings of the lower half of the modes. The modes have Bose–Einstein statistics, and the structure is frozen at every temperature. Anharmonicity, the long free paths of sound waves, any electrons' heat and a film's interfaces are left out.", "known_error": "It usually reads low, and it failed its check on films. For about 55 bulk oxide glasses at room temperature, it gave a median 0.8 of the measured value, and 0.65 to 1.1 for eight in ten. About a quarter of those were measured as diffusivities, which we multiplied by our own heat capacities. For 19 oxide and nitride films the median was 0.8 too, but that range was 0.5 to 1.6, and it predicted the changes between one laboratory's films no better than assuming none. In–Zn and In–Ga–Zn oxides read 0.45 to 0.75, and no oxide of Hf or Zr could be checked. Other temperatures are nearly unchecked, and the cold values can be much lower still, as Si₃N₄'s was at 100 K.", "at_300_k_w_per_m_k": 0.826, "along_x_y_and_z_at_300_k_w_per_m_k": [0.798, 0.836, 0.843], "by_temperature_w_per_m_k": {"100 K": 0.412, "150 K": 0.574, "200 K": 0.688, "250 K": 0.769, "300 K": 0.826, "400 K": 0.896, "500 K": 0.936, "600 K": 0.96}}, "dielectric_response": {"method": "Perturbation theory in r²SCAN+rVV10 by our DFT code, on a shifted 2×2×2 mesh, with the ions' part from the harmonic modes at Γ. One soft mode can dominate that part in a cell.", "known_error": "These weren't themselves checked against measurements. In 356 oxide cells both constants were a median 2% above those of a method in VASP, whose static constant erred by about 25% against measured oxides. That one was 1.6 to 1.8 times too high for five of nine films with much La or Zr, and only 0.4 to 0.6 of the four highest measured constants, those of Nb₂O₅, SrTa₂O₆, LaLuO₃ and a bismuth borate.", "electronic_dielectric_constant": 3.67, "static_dielectric_constant": 18.1, "mean_born_charges_e": {"Al": 2.7, "Hf": 4.74, "La": 4.03, "O": -2.25, "Y": 3.66}}, "run_times": ["r²SCAN+rVV10 relaxation, perturbation theory with a field and Allen–Feldman sums in our DFT code (99 atoms): 606 s on 16 vCPUs (AMD EPYC)."]}